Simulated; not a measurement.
{"formula": "ScAl3", "space_group": "I4/mmm", "property": "Bader charges", "method": {"name": "r²SCAN, with Bader's analysis of the density", "program": "our DFT code", "known_error": "In our tests on over 100 crystals, our DFT code's and VASP's mean charges of an element differed by 0.01 e in the median, and by about 0.3 e at most, in perchlorates, where our DFT code's match a calculation with all the electrons."}, "notes": ["Sites are numbered by element in the order of the structure's list, and are given only where an element's atoms differ by 0.05 e or more.", "A Bader charge is not an oxidation state: in a salt it's usually smaller, and in an alloy it also counts how the atoms share the space.", "Our own script averages the atoms' charges, and gives any maximum of the density on a bond between two like atoms of a non-metal or metalloid to those atoms.", "Electrons between the atoms, as in an electride, count as an atom's unless the density has a maximum there."], "values": {"mean_charges_e": {"Sc": 1.31, "Al": -0.44}, "charges_of_unlike_sites_e": {"Al1": -0.37, "Al2": -0.47}, "mean_basin_volumes_Å3": {"Sc": 11.6, "Al": 19.6}}, "structure": {"cell": {"a": 4.004, "c": 8.767}, "sites": [["Sc", "2a", 0, 0, 0], ["Al", "2b", 0, 0, 0.5], ["Al", "4d", 0, 0.5, 0.25]], "relaxed_in": "r²SCAN", "starting_structure": "a calculated one from the Alexandria database"}, "ground_state": {"method": "r²SCAN", "program": "our DFT code", "energy_above_hull_meV_per_atom": 105, "magnetic_order": "none"}, "notes_on_the_results": {"notes": ["The remaining notes are on the crystal's structure and ground state.", "The crystal lies 105 meV per atom above another structure of this formula, one from the Materials Project in space group Pm-3m."]}, "run_times": {"this_property": ["Our DFT code, r²SCAN single point with Bader charges (4 atoms, 3,200 k-points): 12 s on 4 vCPUs (AMD EPYC)."]}}